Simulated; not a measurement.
{"material": "amorphous Al₆₅Na₃₅ oxide", "family": "silicate glasses and oxynitrides", "design": {"base": "Al", "second": "Na", "second_percent": 35, "third": null, "third_percent": 0, "fourth": null, "fourth_percent": 0, "nitrogen": 0}, "nominal_atomic_percent": {"Al": 30.23, "Na": 16.28, "O": 53.49}, "method": "One cell of this glass, which learned potentials quenched from the melt and DFT then relaxed. One cell's values scatter about the glass's. Springs kept the hot anions from pairing. So fast a quench leaves more disorder than a real glass has, and the composition may really crystallise or unmix. VASP then calculated the cells in r²SCAN+rVV10 at one k-point, without spin. A cell counts as relaxed if no force is over 0.15 eV/Å. A learned potential proposes how the ions follow a strain or a field, and directions in which it slides are pinned. That can leave one cell's modulus a fifth too high. The moduli are Voigt's averages, an upper bound. Neighbours are counted within 1.32 times the cation's usual distance to its three nearest anions, and their means are over the cations. The mean bond length averages each kind of bond's median. The formation energy is from the elements' crystals and molecules, whose runs had their own cutoff and k-meshes, with no correction. The electrons' responses are plain r²SCAN's. The spectrum is of independent electrons on a finer mesh, with the empty bands raised by HSE06's shift. Tauc's line is fitted where α is 30,000 to 200,000 per cm, and no gap is given where it ends well below the cells' lowest transitions. The index is at 633 nm, from ε∞ in a finite field, with that spectrum's dispersion.", "check_against_measurements": {"summary": "Against measurements on dense films and bulk glasses of oxides and oxynitrides, this method's mean error, and its root-mean-square error in a change, were: density 1% low and 5% (45 cases); Young's modulus 18% low and 21% (29 cases); index 1% high and 3% (34 cases); dielectric constant κ 3% low and 37% (76 cases); Tauc gap 13% low and 23% (31 cases, and 1 with no value). Over amorphous materials of all sorts, they were 1% high and 2% for 50 bond lengths, and 1% high and 13% for 53 coordination numbers. No formation energy or thermal conductivity was compared.", "properties": {"density": {"bar": "met", "least_change_taken_as_resolved": "12%"}, "Young's modulus": {"bar": "missed, with an error in a change of 21% (23% among films), against a bar of 11% and 64% for predicting no change", "least_change_taken_as_resolved": "26%"}, "refractive index": {"bar": "missed, with an error in a change of 4.1% among films, against a bar of 3.5% and 19% for predicting no change", "least_change_taken_as_resolved": "7%"}, "dielectric constant κ": {"bar": "missed, with an error in a change of 37% (45% among films), against a bar of 15% and 90% for predicting no change", "least_change_taken_as_resolved": "57%"}, "Tauc gap": {"bar": "missed, with an error in a change of 23%, against a bar of 9% and 39% for predicting no change", "least_change_taken_as_resolved": "26%"}, "mean bond length": {"bar": "missed, with an error in a change of 2.7% among films, against a bar of 2% and 22% for predicting no change", "least_change_taken_as_resolved": "4%"}, "mean coordination number": {"bar": "missed, with an error in a change of 13% (15% among films), against a bar of 10% and 69% for predicting no change", "least_change_taken_as_resolved": "17%"}}}, "atoms_in_the_cell": {"Al": 30, "Na": 16, "O": 53}, "density_g_per_cm3": 2.647, "youngs_modulus_gpa": 87.001, "mean_coordination": 4.478, "mean_bond_length_angstrom": 2.027, "formation_energy_ev_per_atom": -2.912, "bulk_modulus_gpa": 61.852, "shear_modulus_gpa": 34.372, "failures": [], "structure_from_the_learned_potential": {"cubic_cell_side_angstrom": 10.839, "positions_angstrom": {"Al": [[0.416, 6.52, 3.029], [5.629, 3.359, 9.923], [2.498, 1.417, 0.845], [6.193, 6.394, 9.114], [5.49, 0.132, 1.65], [9.254, 7.635, 1.776], [9.114, 0.203, 4.154], [3.131, 6.527, 2.901], [9.171, 6.245, 7.783], [4.55, 8.18, 0.609], [8.073, 1.524, 0.017], [1.633, 3.784, 2.16], [2.062, 6.999, 5.604], [2.462, 9.656, 9.743], [4.037, 1.917, 3.49], [5.444, 4.213, 7.076], [8.588, 10.831, 8.342], [10.051, 8.511, 9.5], [9.29, 4.622, 2.938], [10.357, 1.826, 1.793], [1.165, 7.441, 8.257], [10.026, 1.554, 6.039], [6.954, 8.881, 3.497], [3.133, 4.267, 4.987], [3.928, 7.948, 7.803], [0.172, 4.531, 5.736], [6.517, 1.819, 8.148], [7.528, 6.3, 5.256], [4.988, 6.662, 5.234], [6.46, 2.987, 1.924]], "Na": [[3.714, 9.58, 4.005], [7.231, 3.338, 4.797], [1.406, 1.295, 4.256], [6.337, 0.698, 5.078], [8.746, 3.394, 8.017], [3.574, 1.471, 7.001], [7.259, 8.856, 6.771], [5.314, 10.432, 9.19], [0.558, 10.031, 7.088], [3.223, 5.446, 10.337], [7.39, 8.959, 0.066], [9.994, 8.449, 5.186], [8.963, 4.618, 0.011], [6.306, 6.024, 1.865], [0.238, 9.842, 1.659], [0.443, 1.763, 9.517]], "O": [[6.981, 0.249, 7.584], [8.051, 3.686, 2.005], [4.354, 7.476, 2.217], [4.025, 5.619, 4.167], [8.097, 9.678, 4.544], [10.452, 6.871, 8.87], [4.957, 2.014, 8.934], [10.739, 3.422, 2.496], [9.689, 2.168, 0.2], [9.998, 4.871, 7.097], [8.004, 5.254, 4.022], [1.85, 5.235, 5.746], [6.711, 1.363, 1.174], [2.289, 3.171, 0.659], [10.594, 5.34, 4.202], [5.787, 10.134, 3.155], [4.025, 3.626, 6.29], [9.81, 5.937, 1.797], [5.624, 7.633, 7.986], [0.894, 9.029, 9.141], [3.668, 0.861, 4.794], [1.136, 1.089, 1.909], [3.44, 9.573, 8.248], [9.17, 9.213, 8.171], [0.372, 2.798, 5.752], [2.728, 3.246, 3.561], [6.339, 7.587, 4.627], [2.933, 8.459, 0.056], [9.402, 0.556, 2.495], [9.599, 8.469, 0.291], [10.456, 8.096, 2.954], [1.925, 7.37, 3.895], [10.587, 0.059, 5.208], [5.594, 6.986, 10.647], [8.157, 0.042, 10.012], [8.562, 1.63, 5.065], [8.555, 7.071, 6.374], [5.526, 3.883, 0.716], [0.932, 7.843, 6.57], [6.707, 3.026, 6.944], [5.343, 9.746, 0.446], [9.763, 1.205, 7.764], [1.827, 5.577, 2.158], [5.619, 2.645, 3.423], [2.272, 0.48, 10.231], [3.721, 7.613, 5.992], [6.061, 5.545, 6.072], [2.747, 6.794, 8.442], [7.598, 7.967, 2.163], [7.888, 5.923, 8.957], [5.348, 4.772, 8.802], [3.951, 1.07, 1.868], [7.316, 2.651, 9.609]]}}, "structure_relaxed_by_dft": {"cubic_cell_side_angstrom": 10.831, "positions_angstrom": {"Al": [[0.415, 6.518, 3.027], [5.623, 3.357, 9.918], [2.501, 1.431, 0.831], [6.189, 6.389, 9.119], [5.487, 0.136, 1.637], [9.248, 7.64, 1.781], [9.107, 0.194, 4.147], [3.127, 6.527, 2.901], [9.168, 6.241, 7.782], [4.546, 8.176, 0.621], [8.067, 1.52, 0.016], [1.626, 3.788, 2.153], [2.063, 6.997, 5.606], [2.465, 9.658, 9.743], [4.024, 1.915, 3.482], [5.442, 4.21, 7.07], [8.575, 10.814, 8.331], [10.05, 8.506, 9.497], [9.284, 4.62, 2.935], [10.353, 1.819, 1.784], [1.174, 7.431, 8.264], [10.015, 1.554, 6.028], [6.937, 8.876, 3.493], [3.126, 4.258, 4.987], [3.938, 7.939, 7.802], [0.174, 4.527, 5.73], [6.515, 1.815, 8.141], [7.52, 6.295, 5.254], [4.984, 6.656, 5.22], [6.45, 2.988, 1.927]], "Na": [[3.681, 9.578, 3.93], [7.219, 3.336, 4.79], [1.395, 1.285, 4.244], [6.321, 0.699, 5.072], [8.745, 3.391, 8.023], [3.553, 1.466, 7.0], [7.245, 8.844, 6.757], [5.338, 10.39, 9.153], [0.538, 10.016, 7.099], [3.251, 5.428, 10.333], [7.386, 8.95, 0.073], [9.98, 8.444, 5.19], [8.975, 4.615, 0.02], [6.314, 6.013, 1.875], [0.272, 9.825, 1.664], [0.449, 1.757, 9.499]], "O": [[6.973, 0.245, 7.565], [8.038, 3.693, 1.998], [4.357, 7.489, 2.239], [4.017, 5.609, 4.163], [8.082, 9.668, 4.543], [10.448, 6.866, 8.868], [4.954, 2.012, 8.927], [10.726, 3.42, 2.487], [9.688, 2.158, 0.19], [9.992, 4.866, 7.093], [7.997, 5.251, 4.018], [1.848, 5.232, 5.743], [6.706, 1.366, 1.175], [2.282, 3.183, 0.648], [10.59, 5.332, 4.195], [5.778, 10.137, 3.148], [4.024, 3.617, 6.287], [9.804, 5.94, 1.798], [5.636, 7.644, 8.003], [0.899, 9.022, 9.143], [3.641, 0.854, 4.778], [1.146, 1.095, 1.903], [3.441, 9.559, 8.251], [9.171, 9.203, 8.162], [0.375, 2.793, 5.739], [2.718, 3.246, 3.554], [6.336, 7.582, 4.621], [2.922, 8.475, 0.09], [9.403, 0.546, 2.486], [9.593, 8.474, 0.296], [10.453, 8.097, 2.96], [1.923, 7.365, 3.899], [10.576, 0.052, 5.206], [5.575, 6.967, 10.653], [8.124, 0.038, 9.997], [8.558, 1.632, 5.045], [8.551, 7.064, 6.372], [5.512, 3.88, 0.72], [0.934, 7.838, 6.577], [6.712, 3.029, 6.942], [5.346, 9.737, 0.435], [9.742, 1.204, 7.754], [1.823, 5.579, 2.155], [5.608, 2.641, 3.425], [2.268, 0.493, 10.213], [3.723, 7.592, 6.001], [6.054, 5.544, 6.069], [2.758, 6.786, 8.447], [7.588, 7.967, 2.159], [7.884, 5.918, 8.958], [5.349, 4.768, 8.795], [3.949, 1.073, 1.857], [7.311, 2.65, 9.607]]}}, "run_times": ["melt and quench on the learned potential PET-MAD-S 1.6 (with VASP's single points, to correct its pressure), 6 runs (99 to 103 atoms): 2,953 to 6,642 s each on 4 vCPUs (AMD EPYC, Intel Xeon).", "r²SCAN+rVV10 relaxation in VASP, 6 runs (99 to 103 atoms): 349 to 811 s each on 16 vCPUs (AMD EPYC, Intel Xeon).", "r²SCAN response to a field in VASP, 4 runs (99 atoms): 494 to 1,934 s each on 16 vCPUs (AMD EPYC, Intel Xeon).", "r²SCAN+rVV10 force constants in VASP, 4 runs (99 atoms): 808 to 1,198 s each on 16 vCPUs (AMD EPYC, Intel Xeon).", "r²SCAN+rVV10 elastic constants in VASP, 6 runs (99 to 103 atoms): 1,316 to 1,659 s each on 16 vCPUs (AMD EPYC, Intel Xeon).", "HSE06 levels in VASP, 4 runs (99 atoms): 97 to 137 s each on 16 vCPUs (AMD EPYC, Intel Xeon).", "r²SCAN optical spectrum in VASP, 4 runs (99 atoms): 401 to 613 s each on 16 vCPUs (AMD EPYC, Intel Xeon)."]}